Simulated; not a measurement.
{"formula": "Ca2RuOsO6", "space_group": "P2_1/m", "property": "orbital make-up of the electronic states", "method": {"name": "r²SCAN, with Löwdin's projections of the states", "program": "our DFT code", "known_error": "In our tests on 61 crystals, our DFT code and VASP agreed within 0.05 eV on a centre and 1 point on a share nine times in ten, but another choice of orbitals often changes a share by 10 to 60% of itself, and typically moves a centre by 0.1 eV, or by 0.3 for an early metal's d and 0.7 for a metal's p."}, "notes": ["Our DFT code projects the states on free atoms' orbitals, made orthogonal by Löwdin's method, and our own script averages over energy, so counts and shares are approximate.", "A shell's centre is the mean energy of the middle 80% of its filled states, over all its element's atoms, and its marks are the means around their 10% and 90% points. Its count includes its share of the bonds, so a formally empty shell has one too.", "What a shell has below the lowest energy that is counted, as in the 2s bands of N, O and F, is left out, so its count can be short.", "Energies are from the Fermi level, and states are counted down to −12 eV. A shell may have gaps between its marks, so its centre is a mean and needn't be a level. Weight in a distant band can pull a mark far out, and the centre too.", "Densities of states are of both spins, and are converged to about 5%, except beside narrow peaks and in dips. Those at the Fermi level are averaged over about 0.1 eV, so beside a steep edge they take in its tail.", "The rest of the states lies in shells that aren't named, such as most elements' outer s, or in no orbital, as between the atoms. Most metals' empty p shells aren't projected on, so their neighbours' counts and shares take in part of that weight.", "The empty d shell of Ca is projected on for the shares, and not for the counts.", "The d shell of Ca is wide enough to take in part of the neighbours' states, so its weight at the Fermi level can be too high.", "These states are calculated without spin–orbit coupling, which would split Os 5d.", "The remaining notes are on the crystal's structure and ground state.", "Without a U, r²SCAN can turn an insulating oxide or halide with moments into a metal.", "The magnetic orders were compared without spin–orbit coupling, which is strong on Ru and Os, and can change which is lowest.", "r²SCAN can give a metal moments that are too large, or that the real one lacks, and can choose the wrong order."], "values": {"filled_shells": {"Ru 4d": {"electrons_per_atom": 6.2, "centre_eV": -3.3, "lower_mark_eV": -7.2, "upper_mark_eV": -0.4}, "Os 5d": {"electrons_per_atom": 5.5, "centre_eV": -4.77, "lower_mark_eV": -7.9, "upper_mark_eV": -0.7}, "O 2p": {"electrons_per_atom": 5.0, "centre_eV": -4.84, "lower_mark_eV": -7.4, "upper_mark_eV": -2.3}}, "states_at_the_fermi_level_per_eV_per_atom": 0.11, "mean_states_per_eV_per_atom_in_ranges_from_the_fermi_level": {"−1.5 to 0 eV": 0.43, "−0.3 to 0 eV": 0.19, "0 to 0.3 eV": 0.23, "0 to 1.5 eV": 0.27}, "shares_at_the_fermi_level_percent": {"Ru 4d": 47, "O 2p": 26, "Os 5d": 23, "Ca 3d": 2, "the rest": 2}, "states_at_the_fermi_level_per_eV_per_atom_of_its_element": {"Ca 3d": 0.011, "Ru 4d": 0.53, "Os 5d": 0.26, "O 2p": 0.049}}, "structure": {"cell": {"a": 5.355, "b": 7.647, "c": 5.6, "beta": 90}, "sites": [["Ca", "2e", 0.0172, 0.25, 0.5653], ["Ca", "2e", 0.4835, 0.25, 0.0585], ["Ru", "2a", 0, 0, 0], ["Os", "2d", 0.5, 0, 0.5], ["O", "2e", 0.5995, 0.25, 0.4703], ["O", "2e", 0.9071, 0.25, 0.9745], ["O", "4f", 0.2, 0.0487, 0.3058], ["O", "4f", 0.3103, 0.0496, 0.794]], "relaxed_in": "r²SCAN", "starting_structure": "a calculated one from the Open Quantum Materials Database"}, "ground_state": {"method": "r²SCAN", "program": "our DFT code", "energy_above_hull_meV_per_atom": 23, "magnetic_order": "ferromagnetic"}, "notes_on_the_results": {"notes": ["Within 1.5 eV of the Fermi level the density of states, per eV and atom and averaged over about 0.1 eV, is highest (0.56) at −1.30 eV. It stays above half of that from −1.48 to −0.23 eV. Within 1.5 eV of the Fermi level it is lowest (0.10) at +1.35 eV.", "The remaining notes are on the crystal's structure and ground state.", "Spin–orbit coupling takes the ground state's density of states at the Fermi level from 0.11 to 0.16 per eV per atom."]}, "run_times": {"this_property": ["Our DFT code, r²SCAN single point with density of states, 2 runs (20 atoms, 245 k-points, 1,296-point k-mesh for the density of states, spin-polarised): 3.2 to 4.1 min each on 16 vCPUs (Intel Xeon).", "Of these, the runs added for the analysis of the shells (methods run: r²SCAN) used 65 vCPU-minutes.", "Of these, the runs added for the analysis of the Fermi level (methods run: r²SCAN) used 51 vCPU-minutes.", "A calculation may also rest on runs that weren't added for it."]}}